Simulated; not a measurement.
{"formula": "Au3NbTe2Se2", "space_group": "Cmm2", "property": "electric field gradients and quadrupole couplings", "method": {"name": "r²SCAN+rVV10", "program": "dft", "known_error": "These runs use's own PAW data, which differ from the ground state's."}, "notes": ["The gradients are for atoms at rest. Vzz is the tensor's principal value of largest size. A coupling is the size of eQVzz/h, for the isotope's tabulated quadrupole moment Q (Stone, IAEA, INDC(NDS)-0833, 2021). A site's number counts its element's sites in the structure's order.", "Spin–orbit coupling is left out, which can move the gradients at and beside Au and Te. In our tests it moved some heavy elements' by next to nothing, and Bi's in Bi₂Se₃ by over half.", "The remaining notes are on the crystal's structure and ground state.", "Without spin–orbit coupling, a narrow gap in r²SCAN+rVV10 of a compound of Sb, Te, Hg or Tl can be too wide as well as too narrow."], "caution": "Some of these results are doubtful; see the notes after them.", "structure": {"cell": {"a": 8.468, "b": 8.817, "c": 6.085}, "sites": [["Au", "2a", 0, 0, 0], ["Au", "4c", 0.25, 0.25, 0.4862], ["Nb", "2a", 0, 0, 0.495], ["Te", "4d", 0.2668, 0, 0.2345], ["Se", "4e", 0, 0.2304, 0.7309]], "relaxed_in": "r²SCAN+rVV10", "starting_structure": "a calculated one from the Open Quantum Materials Database"}, "values": {"sites": {"Au1": {"Vzz_1e21_V_per_m2": -11.7, "asymmetry": 0.85, "Vzz_axis": "along c", "isotope": "197Au", "quadrupole_coupling_size_MHz": 155, "highest_NQR_line_MHz": 86.3}, "Au2": {"Vzz_1e21_V_per_m2": -12.9, "asymmetry": 0.03, "Vzz_axis": "at 60° to its shortest bond (to Se)", "isotope": "197Au", "quadrupole_coupling_size_MHz": 171, "highest_NQR_line_MHz": 85.3}, "Nb": {"Vzz_1e21_V_per_m2": 2.05, "asymmetry": 0.53, "isotope": "93Nb", "quadrupole_coupling_size_MHz": 15.8, "highest_NQR_line_MHz": 2.58}, "Te": {"Vzz_1e21_V_per_m2": -10.2, "asymmetry": 0.03}, "Se": {"Vzz_1e21_V_per_m2": -12.9, "asymmetry": 0.03}}}, "ground_state": {"method": "r²SCAN+rVV10", "program": "dft", "energy_above_hull_meV_per_atom": 129, "magnetic_order": "none"}, "notes_on_the_results": {"notes": ["By Löwdin's projections in the DFT code, Au1's d orbitals hold 9.69 electrons, and dxy + dx²−y² − (dxz + dyz)/2 − dz² is +0.03, with z along the axis of Vzz; Au2's d orbitals hold 9.69 electrons, and dxy + dx²−y² − (dxz + dyz)/2 − dz² is +0.03, with z along the axis of Vzz. These counts move charge from anions to cations, so they compare only between sites with like neighbours, and to about 0.03 electron. A positive imbalance makes Vzz more positive, but uneven p orbitals, which aren't counted, often outweigh it.", "The gradient at Au1 and Au2 is less sure than the known error says. Those of linear gold(I) were 11 to 38% too small, and those of square-planar gold(III) up to 1.9 mm/s off, most of all where the measured one is near zero.", "Where the asymmetry is near 1, Vzz's sign and axis say little."]}, "run_times": {"this_property": ["r²SCAN+rVV10 single point with electric field gradients (8 atoms, 180 k-points): 17 s on 4 vCPUs (Intel Xeon).", "r²SCAN+rVV10 single point (8 atoms, 180 k-points): 33 s on 4 vCPUs (AMD EPYC).", "Together these used 3.3 vCPU-minutes."]}}